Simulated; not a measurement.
{"formula": "Cd4SeS3", "space_group": "Pmn2_1", "property": "point defect", "of": {"defect": "Se on Cd's site", "site": ["Cd", "4b", 0.2439, 0.6624, 0.9828]}, "method": {"name": "DD-RSH-CAM supercell at one k-point, with the atoms held where r²SCAN+rVV10 left them after a search in PBEsol, and corrected for its size", "program": "VASP 6.6.1, with our DFT code for the band gap and the permittivities, and pydefect 0.10.1 for the correction"}, "notes": ["Charges from +4 to −2 were calculated, in a supercell of 48 atoms whose images lie 9.9 Å apart. There, at one mean-value k-point, away from Γ, VASP relaxed 29 defect structures with PBEsol, and then, with r²SCAN+rVV10, the best at each charge that the defect held. A relaxation stops, often at its first step in the second functional, once it is predicted to gain under 4 meV more in the first or 8 meV in the second, and that gain is counted. One that runs out of steps may have up to 50 meV left. The size correction (after Kumagai and Oba) uses a static permittivity of 8.8 to 9.4 by axis. Of three sites it is on the one that is lowest at a charge of +4, by 0.04 and 0.11 eV in PBEsol. Its other charges were started only there, and on another site its levels may differ.", "Only the nearest neighbours are listed, so longer bonds may be left out.", "The remaining notes are on the crystal's structure and ground state.", "The gap in r²SCAN+rVV10 is typically 20 to 30% too narrow, by our tests."], "caution": "Some of these results are doubtful; see the notes after them.", "structure": {"cell": {"a": 8.371, "b": 7.25, "c": 6.812}, "sites": [["Cd", "2a", 0, 0.163, 0], ["Cd", "2a", 0, 0.8217, 0.4838], ["Cd", "4b", 0.2439, 0.6624, 0.9828], ["Se", "2a", 0, 0.1649, 0.6116], ["S", "2a", 0, 0.8295, 0.1113], ["S", "4b", 0.2491, 0.3342, 0.1104]], "relaxed_in": "r²SCAN+rVV10", "starting_structure": "a calculated one from the Alexandria database"}, "values": {"host_band_gap_eV": 2.61, "stable_charges": [2, 1, 0, -1, -2], "transition_levels": [{"charges": "+2/+1", "above_valence_band_eV": 0.58, "below_conduction_band_eV": 2.03}, {"charges": "+1/0", "above_valence_band_eV": 0.97, "below_conduction_band_eV": 1.64}, {"charges": "0/-1", "above_valence_band_eV": 2.3, "below_conduction_band_eV": 0.31}, {"charges": "-1/-2", "above_valence_band_eV": 2.3, "below_conduction_band_eV": 0.31}]}, "ground_state": {"method": "r²SCAN+rVV10", "program": "our DFT code", "energy_above_hull_meV_per_atom": 2, "magnetic_order": "none"}, "notes_on_the_results": {"notes": ["VASP then ran DD-RSH-CAM on five of the defect's structures and on the perfect cell, with the atoms held. Those are the states that were stable in r²SCAN or might become so, and the hybrid hasn't tested any other charge. The valence-band top is the perfect cell's highest level, moved by r²SCAN's step from its k-point to the true top, and the gap of 2.6 eV is DD-RSH-CAM's by our DFT code. DD-RSH-CAM's share of exact exchange falls from 100% at short range to 18% at long range, which is the inverse of the crystal's electronic permittivity, and is half way between at 0.4 Å.", "As the Fermi level rises through the gap, the defect's charge goes from +2 to +1, then 0, then −1, then −2. (+2/+1) lies 0.58 eV above the valence-band top and 2.03 eV below the conduction-band bottom. (+1/0) lies 0.97 eV above the valence-band top and 1.64 eV below the conduction-band bottom. (0/−1) lies 2.30 eV above the valence-band top and 0.31 eV below the conduction-band bottom. (−1/−2) lies 2.30 eV above the valence-band top and 0.31 eV below the conduction-band bottom.", "Counting from the valence-band top, the study from r²SCAN+rVV10's energies, in HSE06's gap of 2.0 eV, has (+2/+1) at 0.30 eV; (+1/0) at 0.68 eV; (0/−2) at 1.81 eV. That puts (+2/+1) 1.75 eV, (+1/0) 1.37 eV and (0/−2) 0.23 eV below HSE06's conduction-band bottom.", "At a charge of +2, it has 3 S at 2.40 to 2.54 Å and 1 Se at 2.52 Å, where Cd had 3 S at 2.53 Å and 1 Se at 2.63 Å. At a charge of +1, with one unpaired electron and 89% of the atoms' spin on two Se, it has 3 S at 2.41 to 2.47 Å and 1 Se at 3.03 Å, where Cd had 3 S at 2.53 Å and 1 Se at 2.63 Å, and lies 0.5 Å off the site. At a charge of 0, it has 3 S at 2.42 to 2.48 Å, where Cd had 3 S at 2.53 Å and 1 Se at 2.63 Å (of which 1 Se is now 3.40 Å away), and lies 0.9 Å off the site. At a charge of −1, with one unpaired electron and 67% of the atoms' spin on one Se, it has 2 S at 2.42 to 2.52 Å, where Cd had 3 S at 2.53 Å and 1 Se at 2.63 Å (of which 1 Se is now 3.39 Å away and 1 S is now 3.04 Å away), and lies 1.2 Å off the site. At a charge of −2, it has 2 S at 2.42 to 2.76 Å and 2 Cd at 2.77 to 2.81 Å, where Cd had 3 S at 2.53 Å and 1 Se at 2.63 Å (of which 1 Se is now 3.50 Å away and 1 S is now 3.68 Å away), and lies 1.7 Å off the site, and one S atom has moved 1.2 Å away from the defect's site.", "The charge −1 is stable by only 0.01 eV, which is within this method's error, so it may not be stable at all."], "on_the_method": {"known_error": "This sort of defect wasn't checked systematically, but donors' levels deeper than 0.1 eV were 0.4 eV from measured ones on average, and anion vacancies' 0.2 eV."}}, "run_times": {"this_property": ["Our DFT code, r²SCAN DFPT permittivity and Born charges with their ground state (16 atoms, 72 k-points, further k-points of its own for the field's response): 4.4 min on 16 vCPUs (Intel Xeon).", "Our DFT code, RPA@r²SCAN dielectric matrix at one q-point with its ground state (16 atoms, 2 k-points, 1,725 empty bands, 150 eV screening cutoff): 61 s on 16 vCPUs (AMD EPYC).", "Our DFT code, DD-RSH-CAM single point (16 atoms, 32 k-points): 6.2 min on 16 vCPUs (Intel Xeon).", "Our DFT code, r²SCAN single point, 2 runs (16 atoms): 15 s (24 k-points) and 40 s (96 k-points) on 4 vCPUs (AMD EPYC).", "Our DFT code, r²SCAN single point with band energies (16 atoms, 24 k-points, bands at 72 k-points): 18 s on 16 vCPUs (AMD EPYC).", "Our DFT code, r²SCAN single point with band energies (16 atoms, 24 k-points, bands at 5 k-points): 21 s on 4 vCPUs (AMD EPYC).", "Our DFT code, HSE06 single point (16 atoms, 36 k-points): 2.8 min on 16 vCPUs (AMD EPYC).", "Our DFT code, r²SCAN single point with band energies (16 atoms, 54 k-points, bands at 4 k-points): 33 s on 4 vCPUs (Intel Xeon Platinum 8259CL).", "Our DFT code, r²SCAN DFPT Γ-point phonons, permittivity and Born charges with their ground state (16 atoms, 36 k-points, 100-point k-mesh for the density and further k-points of its own for the field's response): 7.2 min on 4 vCPUs (Intel Xeon 6975P-C).", "pydefect, finite-size charge corrections, 31 runs: 2 to 5 s each on 4 vCPUs, summing to 71 s.", "Its runs, timed or not, include those on the perfect crystal, and the semilocal search for the defect's structures."]}}